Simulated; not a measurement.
{"formula": "HfZr2Ru5B2", "space_group": "P4/mbm", "property": "Bader charges", "method": {"name": "r²SCAN, with Bader's analysis of the density", "program": "our DFT code", "known_error": "In our tests on over 100 crystals, our DFT code's and VASP's mean charges of an element differed by 0.01 e in the median, and by about 0.3 e at most, in perchlorates, where our DFT code's match a calculation with all the electrons."}, "notes": ["Sites are numbered by element in the order of the structure's list, and are given only where an element's atoms differ by 0.05 e or more.", "A Bader charge is not an oxidation state: in a salt it's usually smaller, and in an alloy it also counts how the atoms share the space.", "Our own script averages the atoms' charges, and gives any maximum of the density on a bond between two like atoms of a non-metal or metalloid to those atoms.", "Electrons between the atoms, as in an electride, count as an atom's unless the density has a maximum there.", "The values leave out spin–orbit coupling."], "structure": {"cell": {"a": 9.483, "c": 3.122}, "sites": [["Hf", "2a", 0, 0, 0], ["Zr", "4g", 0.175, 0.675, 0], ["Ru", "2c", 0, 0.5, 0.5], ["Ru", "8j", 0.0727, 0.2206, 0.5], ["B", "4g", 0.3781, 0.8781, 0]], "relaxed_in": "r²SCAN", "starting_structure": "a calculated one from the Alexandria database"}, "values": {"mean_charges_e": {"Hf": 1.49, "Zr": 1.7, "Ru": -0.84, "B": -0.33}, "charges_of_unlike_sites_e": {"Ru1": -0.53, "Ru2": -0.92}, "mean_basin_volumes_Å3": {"Hf": 12.4, "Zr": 12.7, "Ru": 17.4, "B": 7.9}}, "ground_state": {"method": "r²SCAN", "program": "our DFT code", "energy_above_hull_meV_per_atom": 0, "magnetic_order": "none"}, "run_times": {"this_property": ["Our DFT code, r²SCAN single point with Bader charges (20 atoms, 324 k-points): 27 s on 16 vCPUs (Intel Xeon)."]}}